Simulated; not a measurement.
{"formula": "VSe2F5", "space_group": "P-1", "property": "relaxed structure and formation energy", "method": {"name": "r²SCAN+U+rVV10 (U = 1 eV on V)", "program": "dft", "known_error": "On oxides and halides with a U in our tests, it missed measured formation enthalpies by 0.03 eV per atom and volumes by 2% on average; but in 131 F-rich crystals, r²SCAN+rVV10, mostly without a U, made every volume smaller than the measured one, by 6% on average. Its competing phases and elements may have used any of our builds. Put on one zero, their energies agreed within 0.13 meV per atom in nine of ten, but about one magnetic run in fifty ended in another state."}, "notes": ["The hull is built from a list of measured and predicted phases of these elements, in the same method. Most of those were relaxed by a learned potential and then loosely by DFT, which in a few left the potential's cell as it was.", "The energies of the metals with a U, and of O₂, F₂ and Cl₂, each have a shift that is fitted to measured formation enthalpies.", "In our tests on fluorides of Cr and Co, the method favoured the metal's higher valence by about 0.2 eV per metal atom, which bears on the energy above the hull.", "A label such as F1 counts that element's sites, in the structure's order.", "The crystal's structure is within 0.1 Å of space group C2/m.", "The formation energy is relative to V's fitted energy, trigonal Se and F₂'s fitted energy.", "Our list of phases has no other structure of this formula, so none was compared.", "Its gap is called direct or indirect in the zone of the magnetic cell, which is twice as large as the crystal's primitive cell and folds its bands.", "In our tests on five chlorides and bromides, the gap in r²SCAN with a U was up to 1.5 eV too narrow. We have tested no fluoride, whose gap may be several eV too narrow.", "r²SCAN+U+rVV10 can choose the wrong magnetic order, or give one to a crystal that really has none.", "A U can give moments to a compound with one d electron that really has none, as it does the metal SrVO₃, and VO₂, whose ions really pair."], "caution": "Some of these results are doubtful; see the notes after them.", "values": {"formation_energy_eV_per_atom": -2.08, "energy_above_hull_meV_per_atom": 81, "band_gap_eV": 0.2, "gap_is_direct": false, "least_direct_gap_eV": 0.31, "density_g_per_cm3": 4.0, "volume_Å3_per_atom": 15.79, "magnetic_order": "antiferromagnetic", "kind_of_order_is_decided_in_this_method": true, "net_moment_μB_per_formula_unit": 0.0, "dimensions_of_bonding": 1, "is_polar": false, "nearest_neighbours_Å": {"V–F": 1.75, "Se–Se": 2.4}, "neighbours": {"V": "6 F (2 at 1.75, 2 at 1.86 and 2 at 1.88 Å) [VF₆ octahedron]", "Se": "2 Se at 2.40 and 2.41 Å (102° apart)", "F1": "2 V at 1.86 Å (180° apart)", "F2": "1 V at 1.75 Å", "F3": "1 V at 1.88 Å"}, "shortest_distances_of_other_pairs_Å": {"V–V": 3.73}, "lowest_mixture_of_other_formulas": [{"formula": "VF3", "space_group": "R-3c", "share_of_atoms": 0.5, "formation_energy_eV_per_atom": -3.189}, {"formula": "SeF4", "space_group": "P2_12_12_1", "share_of_atoms": 0.312, "formation_energy_eV_per_atom": -1.811, "structure_is_from": "the Materials Project"}, {"formula": "Se", "share_of_atoms": 0.188}], "energy_above_that_mixture_meV_per_atom": 81}, "structure": {"cell": {"a": 3.729, "b": 5.662, "c": 6.331, "alpha": 91.44, "beta": 90.23, "gamma": 109.06}, "sites": [["V", "1a", 0, 0, 0], ["Se", "2i", 0.318, 0.6338, 0.5438], ["F", "1d", 0.5, 0, 0], ["F", "2i", 0.1595, 0.3214, 0.954], ["F", "2i", 0.0345, 0.0676, 0.293]], "relaxed_in": "r²SCAN+U+rVV10 (U = 1 eV on V)", "before_relaxation": {"source": "a calculated one from the Alexandria database", "space_group": "P-1", "cell": {"a": 3.801, "b": 6.169, "c": 6.622, "alpha": 93.26, "beta": 95.82, "gamma": 101.78}, "sites": [["V", "1a", 0, 0, 0], ["Se", "2i", 0.2986, 0.6111, 0.5646], ["F", "1d", 0.5, 0, 0], ["F", "2i", 0.0736, 0.2709, 0.9057], ["F", "2i", 0.0916, 0.1335, 0.2741]]}}, "notes_on_the_results": {"notes": ["DFT took every step of the relaxation. Its relaxation looked for no distortion of lower symmetry, except any that an order of spins or orbitals brings. A separate calculation of its harmonic phonons, in the same method, gave an imaginary mode. That may mean that the crystal would distort at 0 K, but in a metal or a magnet it can also be only an error of that calculation. These values are for the structure as given.", "The crystal's relaxation moved far from the starting structure.", "Through its 6 F, V shares corners with 2 V (V–F–V 180°). That count leaves out Se.", "The strongest bonds, judged by their lengths, form chains, and the shortest contact between those is Se–F at 2.64 Å.", "Started from a learned potential's guess instead, DFT relaxes the crystal into another form, which isn't clearly lower.", "Occupations of the d shells' natural orbitals, out of 1 for each spin, with U = 1 eV on V: V, majority 0.98, 0.32, 0.23, 0.22, 0.21 and minority 0.29, 0.23, 0.18 × 2, 0.12.", "The electrons with a U may settle in several states, and this is the lowest that a search found in this cell."]}, "run_times": {"relaxation_and_ground_state": ["The learned potential PET-OMat, first guess at the structure, which DFT may not use (8 atoms): 12 s on 4 vCPUs (AMD EPYC).", "r²SCAN+U+rVV10 single point, 5 runs (8 atoms): from 10 s (216 k-points, light settings) to 16 s (60 k-points, spin-polarised) on 4 vCPUs (AMD EPYC), summing to 71 s.", "r²SCAN+U+rVV10 single point, 34 runs (light settings): from 5 s (16 atoms, 3×3×3 k-mesh, spin-polarised) to 38 s (16 atoms, 108 k-points, spin-polarised) on 16 vCPUs, summing to 8.6 min.", "r²SCAN+U+rVV10 search for the lowest filling of the orbitals, 4 runs (spin-polarised, light settings): from 24 s (16 atoms, 12 k-points) to 69 s (8 atoms, 16 k-points) on 4 vCPUs (AMD EPYC), summing to 2.9 min.", "r²SCAN+U+rVV10 relaxation, 14 runs (spin-polarised): from 13 s (8 atoms, 120 k-points, 3 steps) to 1.8 min (8 atoms, 750 k-points, 8 steps) on 16 vCPUs (AMD EPYC), summing to 10 min.", "r²SCAN+U+rVV10 single point with band energies, 2 runs (16 atoms, 384 k-points, spin-polarised): 38 s (bands at 52 k-points) and 49 s (bands at 294 k-points) on 16 vCPUs (AMD EPYC).", "Together these used 5.7 vCPU-hours."]}}